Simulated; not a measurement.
{"formula": "NbWMn4", "space_group": "F-43m", "property": "orbital make-up of the electronic states", "method": {"name": "r²SCAN, with Löwdin's projections of the states", "program": "our DFT code", "known_error": "In our tests on 61 crystals, our DFT code and VASP agreed within 0.05 eV on a centre and 1 point on a share nine times in ten, but another choice of orbitals often changes a share by 10 to 60% of itself, and typically moves a centre by 0.1 eV, or by 0.3 for an early metal's d and 0.7 for a metal's p."}, "notes": ["Our DFT code projects the states on free atoms' orbitals, made orthogonal by Löwdin's method, and our own script averages over energy, so counts and shares are approximate.", "A shell's centre is the mean energy of the middle 80% of its filled states, over all its element's atoms, and its marks are the means around their 10% and 90% points. Its count includes its share of the bonds, so a formally empty shell has one too.", "Energies are from the Fermi level, and states are counted down to −12 eV, or −17 for Nb 4d and W 5d. A shell may have gaps between its marks, so its centre is a mean and needn't be a level. Weight in a distant band can pull a mark far out, and the centre too.", "Densities of states are of both spins, and are converged to about 5%, except beside narrow peaks and in dips. Those at the Fermi level are averaged over about 0.1 eV, so beside a steep edge they take in its tail.", "The rest of the states lies in shells that aren't named, such as most elements' outer s, or in no orbital, as between the atoms. Most metals' empty p shells aren't projected on, so their neighbours' counts and shares take in part of that weight.", "These states are calculated without spin–orbit coupling, which would split W 5d.", "The remaining notes are on the crystal's structure and ground state.", "r²SCAN can give a metal moments that are too large, or that the real one lacks, and can choose the wrong order."], "caution": "The crystal's structure or ground state is in some doubt; see the notes after the results.", "values": {"filled_shells": {"Nb 4d": {"electrons_per_atom": 4.5, "centre_eV": -2.16, "lower_mark_eV": -4.7, "upper_mark_eV": -0.4}, "W 5d": {"electrons_per_atom": 5.1, "centre_eV": -2.05, "lower_mark_eV": -4.4, "upper_mark_eV": -0.4}, "Mn 3d": {"electrons_per_atom": 5.7, "centre_eV": -2.88, "lower_mark_eV": -4.5, "upper_mark_eV": -0.8}}, "states_at_the_fermi_level_per_eV_per_atom": 1.18, "mean_states_per_eV_per_atom_in_ranges_from_the_fermi_level": {"−1.5 to 0 eV": 1.01, "−0.3 to 0 eV": 0.9, "0 to 0.3 eV": 0.86, "0 to 1.5 eV": 1.01}, "shares_at_the_fermi_level_percent": {"Mn 3d": 56, "Nb 4d": 22, "W 5d": 12, "the rest": 11}, "states_at_the_fermi_level_per_eV_per_atom_of_its_element": {"Nb 4d": 1.53, "W 5d": 0.86, "Mn 3d": 0.99}}, "structure": {"cell": {"a": 6.963}, "sites": [["Nb", "4a", 0, 0, 0], ["W", "4c", 0.25, 0.25, 0.25], ["Mn", "16e", 0.6249, 0.6249, 0.6249]], "relaxed_in": "r²SCAN", "starting_structure": "a calculated one from the Alexandria database"}, "ground_state": {"method": "r²SCAN", "program": "our DFT code", "energy_above_hull_meV_per_atom": 104, "magnetic_order": "antiferromagnetic"}, "notes_on_the_results": {"notes": ["Within 1.5 eV of the Fermi level the density of states, per eV and atom and averaged over about 0.1 eV, is highest (1.24) at the upper end of that range. Within 1.5 eV of the Fermi level it is lowest (0.70) at +0.20 eV.", "The remaining notes are on the crystal's structure and ground state.", "Another structure of this formula, one built by analogy with a form of TaWFe₄, in space group P-3m1, lies 46 meV per atom below the crystal.", "In its magnetic order, a distortion strains the crystal by up to 0.6% and shifts atoms by up to 0.05 Å, which is averaged out in the structure that is given."]}, "run_times": {"this_property": ["Our DFT code, r²SCAN single point with density of states (12 atoms, 245 k-points, 1,960-point k-mesh for the density of states, spin-polarised): 70 s on 16 vCPUs (AMD EPYC)."]}}